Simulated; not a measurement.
{"formula": "Y5Fe2Zn", "space_group": "I4/mcm", "property": "orbital make-up of the electronic states", "method": {"name": "r²SCAN, with Löwdin's projections of the states", "program": "our DFT code", "known_error": "In our tests on 61 crystals, our DFT code and VASP agreed within 0.05 eV on a centre and 1 point on a share nine times in ten, but another choice of orbitals often changes a share by 10 to 60% of itself, and typically moves a centre by 0.1 eV, or by 0.3 for an early metal's d and 0.7 for a metal's p."}, "notes": ["Our DFT code projects the states on free atoms' orbitals, made orthogonal by Löwdin's method, and our own script averages over energy, so counts and shares are approximate.", "A shell's centre is the mean energy of the middle 80% of its filled states, over all its element's atoms, and its marks are the means around their 10% and 90% points. Its count includes its share of the bonds, so a formally empty shell has one too.", "In our tests against measurement (in arXiv:1505.05245 and arXiv:2007.11150), r²SCAN put the d states of Zn and Cd 1.6 to 3.2 eV too high.", "Energies are from the Fermi level, and states are counted down to −12 eV, or −17 for Y 4d and Zn 3d. A shell may have gaps between its marks, so its centre is a mean and needn't be a level. Weight in a distant band can pull a mark far out, and the centre too.", "Densities of states are of both spins, and are converged to about 5%, except beside narrow peaks and in dips. Those at the Fermi level are averaged over about 0.1 eV, so beside a steep edge they take in its tail.", "The rest of the states lies in shells that aren't named, such as most elements' outer s, or in no orbital, as between the atoms. Most metals' empty p shells aren't projected on, so their neighbours' counts and shares take in part of that weight.", "The d shell of Y is wide enough to take in part of the neighbours' states, so its weight in the filled states and at the Fermi level can be too high.", "The remaining notes are on the crystal's structure and ground state.", "r²SCAN puts the magnetic metals Cr, Fe and Co too low in energy beside many of their compounds, so one that has been made can seem unstable, most of all where that element is among its competing phases.", "r²SCAN can give a metal moments that are too large, or that the real one lacks, and can choose the wrong order."], "caution": "The crystal's structure or ground state is in some doubt; see the notes after the results.", "structure": {"cell": {"a": 7.406, "c": 14.617}, "sites": [["Y", "4c", 0, 0, 0], ["Y", "16l", 0.176, 0.676, 0.1421], ["Fe", "8h", 0.3911, 0.8911, 0], ["Zn", "4a", 0, 0, 0.25]], "relaxed_in": "r²SCAN", "starting_structure": "a calculated one from the Alexandria database"}, "values": {"filled_shells": {"Y 4d": {"electrons_per_atom": 2.2, "centre_eV": -1.36, "lower_mark_eV": -3.4, "upper_mark_eV": -0.2}, "Fe 3d": {"electrons_per_atom": 6.8, "centre_eV": -2.32, "lower_mark_eV": -3.5, "upper_mark_eV": -0.7}, "Zn 3d": {"electrons_per_atom": 9.9, "centre_eV": -7.0, "lower_mark_eV": -7.0, "upper_mark_eV": -7.0}}, "states_at_the_fermi_level_per_eV_per_atom": 0.76, "mean_states_per_eV_per_atom_in_ranges_from_the_fermi_level": {"−1.5 to 0 eV": 1.05, "−0.3 to 0 eV": 0.96, "0 to 0.3 eV": 0.86, "0 to 1.5 eV": 1.2}, "shares_at_the_fermi_level_percent": {"Y 4d": 64, "Fe 3d": 16, "the rest": 19}, "states_at_the_fermi_level_per_eV_per_atom_of_its_element": {"Y 4d": 0.78, "Fe 3d": 0.5, "Zn 3d": 0.008}}, "ground_state": {"method": "r²SCAN", "program": "our DFT code", "energy_above_hull_meV_per_atom": 91, "magnetic_order": "antiferromagnetic"}, "notes_on_the_results": {"notes": ["Within 1.5 eV of the Fermi level the density of states, per eV and atom and averaged over about 0.1 eV, is highest (1.44) at +1.15 eV. Within 1.5 eV of the Fermi level it is lowest (0.76) at the Fermi level.", "The remaining notes are on the crystal's structure and ground state.", "In its magnetic order, a distortion strains the crystal by up to 1.0% and shifts atoms by up to 0.01 Å, which is averaged out in the structure that is given."]}, "run_times": {"this_property": ["Our DFT code, r²SCAN single point with density of states (32 atoms, 4×4×4 k-mesh, 448-point k-mesh for the density of states, spin-polarised): 6.2 min on 16 vCPUs (AMD EPYC)."]}}